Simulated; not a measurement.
{"formula": "SrLaTiO4", "space_group": "Aem2", "property": "relaxed structure and formation energy", "method": {"name": "r²SCAN+U (U = 1.4 eV on Ti)", "program": "dft", "known_error": "On oxides and halides with a U in our tests, it missed measured formation enthalpies by 0.03 eV per atom and volumes by 1% on average. Its competing phases and elements may have used any of our builds. Put on one zero, their energies agreed within 0.13 meV per atom in nine of ten, but about one magnetic run in fifty ended in another state."}, "notes": ["A learned potential took the relaxation's first steps, and DFT finished it. No distortion of lower symmetry was looked for, except any that an order of spins or orbitals brings, so the crystal may be unstable against one.", "The hull is built from a list of measured and predicted phases of these elements, in the same method. Most of those were relaxed by a learned potential and then loosely by DFT, which in a few left the potential's cell as it was.", "The energies of the metals with a U, and of O₂, F₂ and Cl₂, each have a shift that is fitted to measured formation enthalpies.", "A label such as O1 counts that element's sites, in the structure's order.", "The formation energy is relative to fcc Sr (ferromagnetic in r²SCAN, unlike the real metal; the moments lower that metal by about 8 meV per Sr atom), double hcp La, Ti's fitted energy and O₂'s fitted energy.", "Our list of phases has no other structure of this formula, so none was compared.", "In our tests on six oxides and oxyhalides of Ti or V with one d electron, the gap in r²SCAN with a U was 0.1 to 0.7 eV too narrow in three, but about 0.8 too wide in the three whose measured gaps are only 0.1 to 0.2 eV.", "r²SCAN+U can choose the wrong magnetic order, or give one to a crystal that really has none.", "A U can give moments to a compound with one d electron that really has none, as it does the metal SrVO₃, and VO₂, whose ions really pair.", "With a U, an order of the d orbitals can distort a crystal far more than it really does."], "caution": "Some of these results are doubtful; see the notes after them.", "values": {"formation_energy_eV_per_atom": -3.416, "energy_above_hull_meV_per_atom": 18, "band_gap_eV": 0.66, "gap_is_direct": false, "least_direct_gap_eV": 0.73, "density_g_per_cm3": 5.72, "volume_Å3_per_atom": 14.03, "magnetic_order": "ferromagnetic", "kind_of_order_is_decided_in_this_method": false, "net_moment_μB_per_formula_unit": 1.0, "dimensions_of_bonding": 3, "is_polar": true, "nearest_neighbours_Å": {"Ti–O": 1.98, "La–O": 2.32, "Sr–O": 2.41}, "neighbours": {"Sr": "9 O at 2.41 to 2.99 Å", "La": "9 O at 2.32 to 3.11 Å", "Ti": "6 O (2 at 1.98, 2 at 2.00 and 2 at 2.13 Å) [TiO₆ octahedron, angles 87 to 94°]", "O1 and O2": "2 Ti at 1.98 to 2.00 Å (166 to 177° apart), 2 La at 2.59 to 2.68 Å and 2 Sr at 2.64 to 2.78 Å", "O3": "1 Ti at 2.13 Å, 1 La at 2.32 Å and 4 Sr (1 at 2.61, 2 at 2.85 and 1 at 2.99 Å)", "O4": "1 Ti at 2.13 Å, 1 Sr at 2.41 Å and 4 La (1 at 2.47, 2 at 2.85 and 1 at 3.11 Å)"}, "shortest_distances_of_other_pairs_Å": {"La–Ti": 3.24, "Sr–Ti": 3.24, "Sr–La": 3.58, "La–La": 3.83, "Sr–Sr": 3.89, "Ti–Ti": 3.95}, "lowest_mixture_of_other_formulas": [{"formula": "Sr2TiO4", "space_group": "I4/mmm", "share_of_atoms": 0.5, "formation_energy_eV_per_atom": -3.37, "structure_is_from": "the Materials Project"}, {"formula": "La2O3", "space_group": "P-3m1", "share_of_atoms": 0.238, "formation_energy_eV_per_atom": -3.771, "structure_is_from": "the Materials Project"}, {"formula": "LaTiO3", "space_group": "Pnma", "share_of_atoms": 0.238, "formation_energy_eV_per_atom": -3.576, "structure_is_from": "the Materials Project"}, {"formula": "Ti", "share_of_atoms": 0.024}], "energy_above_that_mixture_meV_per_atom": 18}, "structure": {"cell": {"a": 5.548, "b": 5.655, "c": 12.525}, "sites": [["Sr", "4c", 0.2402, 0.25, 0], ["La", "4c", 0.2665, 0.25, 0.2854], ["Ti", "4c", 0.2514, 0.25, 0.64], ["O", "4a", 0, 0, 0.159], ["O", "4b", 0.5, 0, 0.1357], ["O", "4c", 0.225, 0.25, 0.4701], ["O", "4c", 0.2918, 0.25, 0.8093]], "relaxed_in": "r²SCAN+U (U = 1.4 eV on Ti)", "before_relaxation": {"source": "a calculated one from the Alexandria database", "space_group": "I4mm", "cell": {"a": 3.94, "c": 12.656}, "sites": [["Sr", "2a", 0, 0, 0], ["La", "2a", 0, 0, 0.2876], ["Ti", "2a", 0, 0, 0.6429], ["O", "2a", 0, 0, 0.4716], ["O", "2a", 0, 0, 0.8089], ["O", "4b", 0, 0.5, 0.1468]]}}, "notes_on_the_results": {"notes": ["The crystal's relaxation began in space group I4mm with 7 atoms in the primitive cell, and didn't keep that symmetry.", "Through its 9 O, Sr shares faces with 4 Sr, 1 La and 4 Ti, edges with 4 La, and corners with 4 Sr, 4 La and 1 Ti. Through its 9 O, La shares faces with 1 Sr, 4 La and 4 Ti, edges with 4 Sr, and corners with 4 Sr, 4 La and 1 Ti. Through its 6 O, Ti shares faces with 4 Sr and 4 La, and corners with 1 Sr, 1 La and 4 Ti (Ti–O–Ti 166 to 177°).", "The lowest calculated mixture of competing phases rests on the fitted energy of Ti, with which that metal's compounds are usually off by 0.1 eV for each of its atoms, and seldom by over 0.3. Alloys and other metal-rich compounds of Ti are left out in r²SCAN+U, and one of them might lower the mixture.", "The magnetic order is undecided, since an order that lay near or below parallel spins in rougher runs has no final run on this structure.", "Occupations of the d shells' natural orbitals, out of 1 for each spin, with U = 1.4 eV on Ti: Ti, majority 0.90, 0.24, 0.23, 0.17, 0.13 and minority 0.23, 0.21, 0.11 × 2, 0.09.", "The electrons with a U may settle in several states, and this is the lowest that a search found in this cell. The orbitals with a U have less symmetry than the starting structure, and the atoms were free to follow.", "The band gap is indirect, from a point near k = (0.27, 0.3, 0.02) to a point near k = (0.24, 0, 0). Both edges of the gap belong to the majority spin. The least direct gap within one spin lies at a point near k = (0.32, 0.02, 0). Here k is in the reciprocal axes of the conventional cell."]}, "run_times": {"relaxation_and_ground_state": ["The learned potential PET-MAD, first guess at the structure, which DFT may not use (7 atoms): 14 s on 4 vCPUs (AMD EPYC).", "r²SCAN+U single point (7 atoms, 100 k-points, spin-polarised): 56 s on 4 vCPUs (AMD EPYC).", "r²SCAN+U search for the lowest filling of the orbitals, 3 runs (spin-polarised, light settings): from 12 s to 1.8 min (both of those: 7 atoms, 32 k-points) on 4 vCPUs (AMD EPYC), summing to 2.6 min.", "r²SCAN+U single point, 14 runs: from 10 s (7 atoms, 96 k-points, spin-polarised) to 55 s (28 atoms, 24 k-points, spin-polarised, light settings) on 4 vCPUs (AMD EPYC), summing to 4.7 min.", "r²SCAN+U single point, 11 runs (spin-polarised): from 12 s (14 atoms, 144 k-points, light settings) to 5.3 min (28 atoms, 288 k-points) on 16 vCPUs (AMD EPYC), summing to 12 min.", "r²SCAN+U relaxation, 10 runs (spin-polarised): from 16 s (7 atoms, 400 k-points, 6 steps) to 88 s (28 atoms, 45 k-points, 10 steps) on 16 vCPUs (AMD EPYC), summing to 6.4 min.", "r²SCAN+U single point with band energies, 3 runs (14 atoms, 200 k-points, spin-polarised): from 27 s (bands at 67 k-points) to 33 s (bands at 129 k-points) on 16 vCPUs (AMD EPYC), summing to 87 s.", "Together these used 6.0 vCPU-hours."]}}